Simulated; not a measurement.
{"formula": "C4H5LiO6", "space_group": "P2_1", "property": "band gap under pressure", "method": {"name": "r²SCAN+rVV10, from cells of slightly less and more volume with the shape and atoms relaxed, at 0 K", "program": "dft", "known_error": "In our tests of r²SCAN on nine mostly stiff crystals without moments, the gap's dE/d ln V was on average 1.0 eV from the measured one and its dE/dP 7 meV per GPa, though a soft crystal's error per GPa can be many times that."}, "notes": ["The remaining notes are on the crystal's structure and ground state.", "The gap in r²SCAN+rVV10 is typically 20 to 30% too narrow, by our tests."], "caution": "Some of these results are doubtful; see the notes after them.", "values": {"gap_slope_with_pressure_meV_per_GPa": -23.2, "gap_slope_with_log_volume_eV": 0.61, "least_direct_gap_slope_with_log_volume_eV": 0.52, "hydrostatic_bulk_modulus_GPa": 26.1}, "structure": {"cell": {"a": 5.027, "b": 8.22, "c": 7.407, "beta": 107.7}, "sites": [["Li", "2a", 0.0507, 0, 0.1601], ["H", "2a", 0.0974, 0.2969, 0.1384], ["H", "2a", 0.1414, 0.1765, 0.8701], ["H", "2a", 0.339, 0.7375, 0.6961], ["H", "2a", 0.3904, 0.3762, 0.6383], ["H", "2a", 0.4231, 0.031, 0.7412], ["C", "2a", 0.0151, 0.3651, 0.4764], ["C", "2a", 0.1737, 0.8143, 0.7177], ["C", "2a", 0.3021, 0.9704, 0.8224], ["C", "2a", 0.4992, 0.9221, 0.0161], ["O", "2a", 0.037, 0.7264, 0.8263], ["O", "2a", 0.0756, 0.065, 0.8373], ["O", "2a", 0.0852, 0.9346, 0.414], ["O", "2a", 0.2705, 0.3585, 0.9807], ["O", "2a", 0.2801, 0.3319, 0.5095], ["O", "2a", 0.4227, 0.9458, 0.1601]], "relaxed_in": "r²SCAN+rVV10", "starting_structure": "a measured one from the Crystallography Open Database"}, "ground_state": {"method": "r²SCAN+rVV10", "program": "dft", "energy_above_hull_meV_per_atom": 132, "band_gap_eV": 5.01, "magnetic_order": "none"}, "notes_on_the_results": {"notes": ["With 2% less and more volume (steps of 0.02 in ln V), and the shape and atoms relaxed, the pressure changes by +0.55 and −0.50 GPa, which is a bulk modulus of 26.1 GPa. Each 1% of volume changes a by 0.36%, b by 0.54% and c by 0.09%, and the angles too.", "The r²SCAN+rVV10 gap changes by −12 meV when squeezed and by +13 meV when stretched, so dE/d ln V is 0.61 eV and dE/dP is −23.2 meV per GPa.", "The least direct gap changes by −9 meV when squeezed and by +12 meV when stretched, so its dE/d ln V is 0.52 eV and its dE/dP is −19.8 meV per GPa.", "A slope of under 1 eV in the volume is within the method's error, so even its sign is unsure."]}, "run_times": {"this_property": ["r²SCAN+rVV10 relaxation in a fixed cell, 9 runs (32 atoms, 144 k-points): from 27 s (4 steps) to 58 s (8 steps) on 16 vCPUs (AMD EPYC), summing to 6.8 min.", "r²SCAN+rVV10 single point with band energies, 3 runs (32 atoms, 36 k-points): from 16 s (bands at 58 k-points) to 22 s (bands at 59 k-points) on 16 vCPUs (AMD EPYC), summing to 59 s.", "Together these used 2.1 vCPU-hours."]}}